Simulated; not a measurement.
{"formula": "La2Ta2O7F2", "space_group": "C2/m", "property": "band gap under pressure", "method": {"name": "r²SCAN, from cells of slightly less and more volume with the shape and atoms relaxed, at 0 K", "program": "dft", "known_error": "In our tests of r²SCAN on nine mostly stiff crystals without moments, the gap's dE/d ln V was on average 1.0 eV from the measured one and its dE/dP 7 meV per GPa, though a soft crystal's error per GPa can be many times that."}, "notes": ["The slopes leave out spin–orbit coupling, which can change them.", "The remaining notes are on the crystal's structure and ground state.", "In a wide-gap oxide of Ti, V, Nb, Ta, Mo or W, the gap in r²SCAN is typically 0 to 15% below the measured edge of absorption, by our tests."], "values": {"gap_slope_with_pressure_meV_per_GPa": 10.8, "gap_slope_with_log_volume_eV": -1.3, "least_direct_gap_slope_with_log_volume_eV": -1.94, "hydrostatic_bulk_modulus_GPa": 120}, "structure": {"cell": {"a": 15.532, "b": 3.915, "c": 6.719, "beta": 114.54}, "sites": [["La", "4i", 0.2991, 0, 0.3013], ["Ta", "4i", 0.0377, 0, 0.3073], ["O", "2a", 0, 0, 0], ["O", "4i", 0.0823, 0, 0.6634], ["O", "4i", 0.1757, 0, 0.4279], ["O", "4i", 0.4531, 0, 0.6588], ["F", "4i", 0.2884, 0, 0.9193]], "relaxed_in": "r²SCAN", "starting_structure": "a guess, made by putting other elements into another crystal's structure, and relaxing or resizing it with learned potentials"}, "ground_state": {"method": "r²SCAN", "program": "dft", "energy_above_hull_meV_per_atom": 0, "band_gap_eV": 3.61, "band_gap_with_spin_orbit_eV": 3.57, "magnetic_order": "none"}, "notes_on_the_results": {"notes": ["With 2% less and more volume (steps of 0.02 in ln V), and the shape and atoms relaxed, the pressure changes by +2.46 and −2.36 GPa, which is a bulk modulus of 120 GPa. Each 1% of volume changes a by 0.52%, b by 0.19% and c by 0.03%, and the angles too.", "The r²SCAN gap changes by +26 meV when squeezed and by −26 meV when stretched, so dE/d ln V is −1.30 eV and dE/dP is 10.8 meV per GPa.", "The least direct gap changes by +37 meV when squeezed and by −41 meV when stretched, so its dE/d ln V is −1.94 eV and its dE/dP is 16.1 meV per GPa."]}, "run_times": {"this_property": ["r²SCAN relaxation in a fixed cell, 9 runs (13 atoms, 240 k-points): from 12 s (2 steps) to 21 s (6 steps) on 16 vCPUs (AMD EPYC), summing to 2.5 min.", "r²SCAN single point with band energies, 3 runs (13 atoms, 48 k-points, bands at 65 k-points): 14 to 16 s each on 4 vCPUs (AMD EPYC), summing to 44 s.", "Together these used 43 vCPU-minutes."]}}